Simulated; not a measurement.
{"formula": "Ag5ZnF8", "space_group": "I-4", "property": "magnetic ground state among collinear orders", "method": {"name": "r²SCAN", "program": "dft", "known_error": "On insulators without a U in our tests, it told rightly whether a magnet has a net moment or is an antiferromagnet in 124 of 135, missed measured ordered moments by 0.4 μB on average, and gave an order to 9 of 22 that really have none. Its competing phases and elements may have used any of our builds. Put on one zero, their energies agreed within 0.13 meV per atom in nine of ten, but about one magnetic run in fifty ended in another state."}, "notes": ["The moments are spins alone, and a site's is that within a sphere whose radius is about 0.4 of its atom's shortest bond.", "A label such as Ag1 counts that element's sites, in the structure's order."], "caution": "Some of these results are doubtful; see the notes after them.", "values": {"magnetic_order": "ferromagnetic", "kind_of_order_is_decided_in_this_method": false, "net_moment_μB_per_formula_unit": 1.0, "magnetisation_T": 0.064, "site_moments_μB": {"Ag1": 0.47, "Ag2": 0.03, "F2": 0.1}, "list_of_orders": [{"order": "spins opposed in all of the Ag1–Ag1 pairs at 6.22 Å and none at 6.77 Å", "energy_meV_per_magnetic_atom": -0.2}, {"order": "parallel spins", "energy_meV_per_magnetic_atom": 0}, {"order": "spins opposed in half of the Ag1–Ag1 pairs at 6.22 Å and half at 6.77 Å", "energy_meV_per_magnetic_atom": 0.8}, {"order": "spins opposed in half of the Ag1–Ag1 pairs at 6.22 Å and all at 6.77 Å", "energy_meV_per_magnetic_atom": 2.8}]}, "structure": {"cell": {"a": 6.774, "c": 7.94}, "sites": [["Ag", "2a", 0, 0, 0], ["Ag", "8g", 0.0806, 0.2524, 0.6359], ["Zn", "2c", 0, 0.5, 0.25], ["F", "8g", 0.057, 0.2222, 0.3083], ["F", "8g", 0.0584, 0.3071, 0.9744]], "relaxed_in": "r²SCAN", "starting_structure": "a calculated one from the Alexandria database"}, "ground_state": {"method": "r²SCAN", "program": "dft", "energy_above_hull_meV_per_atom": 26}, "notes_on_the_results": {"notes": ["By their coarse meshes of k-points, the list's energies can be several meV off.", "The crystal's relaxation moved far from the starting structure.", "The magnetic order is undecided, since the lowest states are too close to rank with confidence. One of them has opposed spins and no net moment, and the values are for another.", "No state is clearly lower than this one, of those found from nine collinear starts. The list's distances and energies, per magnetic atom, are from rougher runs with fewer k-points, on the structure relaxed from parallel spins. With the full k-points, and relaxed only where that promised a gain, the best other state lies 0.2 meV per magnetic atom lower. That is so slight that parallel spins are shown by convention. The gap depends on the order: in r²SCAN and on the same k-points, another state, with opposed spins and no net moment, has a gap that is 0.09 eV wider. The list leaves out the state without moments, which lies at +196. The atoms that count as magnetic here are 1/5 of the Ag.", "Without a U, the gap in r²SCAN of a compound with moments on an open d shell can be several times too narrow."]}}